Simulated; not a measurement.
{"formula": "InTe2Se", "space_group": "P2_1/m", "property": "surface energy and work function", "of": {"face": "(1 0 -1)", "termination": "TeSe, with Te at 0.98 Å beneath it as cut"}, "method": {"name": "r²SCAN+rVV10 on a slab", "program": "dft", "known_error": "In our r²SCAN tests, work functions were 0.2 eV too low on average and up to 0.7 (37 faces of 16 crystals), and five elements' mean surface energies within 21% of measurement; compounds' are untested."}, "notes": ["The surface stress is rough: in our test on one face of a metal, it went from 0.8 to 1.9 N/m with the mesh and the thickness.", "Layers, chains or molecules can stay where the learned potential left them, with forces under the limit, so the outer atoms' moves are unsure.", "The cut breaks 7.0 Te–Te (3.09 Å) bonds per nm², besides 7.0 In–Se (3.52 Å) contacts, for the two new faces together.", "The slab is bare and stoichiometric. A learned potential (PET-OMat) chose its cut and starting positions, from which r²SCAN+rVV10 relaxed it, with its middle held. A reconstruction may have been missed, and no other thickness was tried.", "The values leave out spin–orbit coupling."], "caution": "Some of these results are doubtful; see the notes after them.", "values": {"surface_energy_J_per_m2": 0.31, "work_function_eV": 5.44, "tensile_surface_stress_averaged_over_directions_N_per_m": 0.5, "outer_atoms_move_out_from_slab_middle_A": {"Se": -0.03, "Te": 0.09}}, "structure": {"cell": {"a": 4.406, "b": 4.289, "c": 12.587, "beta": 90.52}, "sites": [["In", "2e", 0.1025, 0.25, 0.117], ["Te", "2e", 0.2194, 0.25, 0.3411], ["Te", "2e", 0.2811, 0.25, 0.6391], ["Se", "2e", 0.2726, 0.25, 0.915]], "relaxed_in": "r²SCAN+rVV10", "starting_structure": "a calculated one from the Alexandria database", "slab": {"atoms": 24, "thickness_A": 12.5, "surface_cell": {"a": 4.29, "b": 13.3, "gamma": 90.0}}}, "ground_state": {"method": "r²SCAN+rVV10", "program": "dft", "energy_above_hull_meV_per_atom": 85, "magnetic_order": "none"}, "notes_on_the_results": {"notes": ["Relaxing forms new In–Te bonds of 2.93 Å.", "It moves Te atoms by up to 2.4 Å, so the values are of a face that has rearranged, and may no longer end as it was cut.", "Another cut of this face gives 0.4 J/m²."]}, "run_times": {"this_property": ["The learned potential PET-OMat, first guess at the structure, which DFT may not use (8 atoms): 7 s on 4 vCPUs (AMD EPYC).", "The learned potential PET-OMat, screening and relaxations of candidate slabs, 3 runs (at most 112 atoms): from 47 s (1 face) to 4.2 min (14 faces) on 16 vCPUs, summing to 5.9 min.", "r²SCAN+rVV10 relaxation in a fixed cell, 4 runs (cell with vacuum): from 13 s (8 atoms, 81 k-points, 5 steps) to 99 s (24 atoms, 27 k-points, 10 steps) on 16 vCPUs (AMD EPYC), summing to 4.1 min.", "r²SCAN+rVV10 single point, 7 runs: from 9 s (8 atoms, 169 k-points, cell with vacuum) to 40 s (24 atoms, 65 k-points, cell with vacuum) on 16 vCPUs (AMD EPYC), summing to 3.1 min.", "Together these used 3.5 vCPU-hours.", "These runs were for 4 cuts of its faces together."]}}